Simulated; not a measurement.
{"formula": "Sr(NO3)2", "space_group": "Pa-3", "property": "relaxed structure and ground state", "method": {"name": "optB88-vdW", "program": "VASP 6.6.1", "in_general": "The crystal is relaxed with density functional theory in VASP, a plane-wave PAW code, using optB88-vdW, a nonlocal van der Waals functional, with spin. DFT starts from a learned potential's guess (PET-MAD or PET-OMat) where that lies near the starting structure, and from the starting structure too where the guess goes far. A few collinear magnetic orders are tried wherever a moment survives, and the relaxation keeps the starting symmetry unless such an order lowers it. All this is at 0 K, for perfectly ordered crystals, without zero-point energy, spin–orbit coupling or a Hubbard U. VASP gives the energies, forces and stresses, and our own optimiser moves the atoms and the cell, with the stress corrected for the finite cutoff."}, "values": {"volume_Å3_per_atom": 12.99, "density_g_per_cm3": 3.01, "formation_energy_eV_per_atom": -1.244, "band_gap_eV": 3.75, "least_direct_gap_eV": 3.75, "magnetic_order": "none"}, "structure": {"cell": {"a": 7.761}, "sites": [["Sr", "4a", 0, 0, 0], ["N", "8c", 0.3444, 0.3444, 0.3444], ["O", "24d", 0.0227, 0.727, 0.7825]], "relaxed_in": "optB88-vdW", "starting_structure": "a measured one from the Crystallography Open Database", "before_relaxation": {"space_group": "Pa-3", "cell": {"a": 7.781}, "sites": [["Sr", "4a", 0, 0, 0], ["N", "8c", 0.3451, 0.3451, 0.3451], ["O", "24d", 0.0246, 0.7262, 0.785]]}}, "measured": ["Measured at an unlisted temperature: a = 7.781 Å (Nowotny and Heger, Acta Crystallographica C, 1983; COD 9011344). The relaxed volume is 0.8% smaller. In the measured cell, the relaxed fractional coordinates put every atom within 0.03 Å of its measured place."], "notes_on_the_results": {"notes": ["Relaxed Sr(NO₃)₂: space group Pa-3, 36 atoms in the primitive cell, 12.99 Å³ per atom, 3.01 g/cm³", "Neighbours: Sr has 12 O (6 at 2.72 and 6 at 2.82 Å) [distorted SrO₁₂ cuboctahedron]. N has 3 O at 1.27 Å. O has 1 N at 1.27 Å and 2 Sr at 2.72 and 2.82 Å.", "Formation energy: −1.244 eV per atom, from fcc Sr (space group Fm-3m), N₂ molecules and O₂ molecules.", "Magnetism: no moments survive from a start with parallel spins.", "Band gap (optB88-vdW): 3.75 eV, direct, at Γ."]}, "run_times": {"this_calculation": ["The learned potential PET-MAD, first guess at the structure, which DFT may not use (36 atoms): 12 s on 4 vCPUs (Intel Xeon).", "VASP, optB88-vdW single point, 2 runs (36 atoms): 2.8 min (3×3×3 k-mesh, spin-polarised, light settings) and 4.7 min (54 k-points) on 32 vCPUs (AMD EPYC).", "The learned potential PET-OMat, finite-difference Hessian to precondition DFT's relaxation (36 atoms): 12 s on 4 vCPUs (AMD EPYC).", "VASP, optB88-vdW relaxation (36 atoms, 3×3×3 k-mesh, 4 steps): 4.9 min on 32 vCPUs (AMD EPYC).", "VASP, optB88-vdW single point with band energies (36 atoms, 3×3×3 k-mesh, bands at 24 k-points): 5.3 min on 32 vCPUs (Intel Xeon).", "Together these used 9.5 vCPU-hours."]}}